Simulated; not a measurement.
{"formula": "SrCaRhCu", "space_group": "Amm2", "property": "plasma frequency and Fermi velocity", "method": {"name": "r²SCAN", "program": "The DFT code and BoltzTraP2 26.3.1", "known_error": "In our tests on 28 metals, its plasma frequencies missed the measured ones by 13% in the median and were mostly too high, most of all in the magnets Fe and FeSn, at 1.7 and 2.6 times the measured."}, "notes": ["BoltzTraP2 interpolated the bands from 808 irreducible k-points. The sums over the Fermi surface are at 300 K, without spin–orbit coupling. The plasma frequency is Drude's, unscreened. All electrons are taken to have one mean free path λ, which isn't calculated. Correlations that make electrons heavier are left out."], "values": {"plasma_frequency_eV": 2.07, "rms_fermi_velocity_1e5_m_per_s": 3.33, "resistivity_times_mean_free_path_1e-16_ohm_m2": 42.9, "lowest_plasma_frequency_eV": 1.9, "highest_plasma_frequency_eV": 2.17, "resistivity_times_mean_free_path_along_best_axis_1e-16_ohm_m2": 34.1, "resistivity_times_mean_free_path_along_worst_axis_1e-16_ohm_m2": 62.3}, "structure": {"cell": {"a": 4.241, "b": 4.279, "c": 10.925}, "sites": [["Sr", "2a", 0, 0, 0], ["Ca", "2b", 0.5, 0, 0.2816], ["Rh", "2a", 0, 0, 0.7066], ["Cu", "2b", 0.5, 0, 0.5941]], "relaxed_in": "r²SCAN", "starting_structure": "a calculated one from the Alexandria database"}, "ground_state": {"method": "r²SCAN", "program": "dft", "energy_above_hull_meV_per_atom": 69, "magnetic_order": "none"}, "notes_on_the_results": {"notes": ["The plasma frequency is 2.17 eV along a, 2.14 along c and 1.90 along b, with a root mean square of 2.07. On their own k-mesh, these sums have 0.37 states per eV and atom at the Fermi level.", "The resistivity times λ is 34.1 × 10⁻¹⁶ Ω m² along a, 40.7 along c and 62.3 along b, with a harmonic mean of 42.9."]}, "run_times": {"this_property": ["r²SCAN single point with band energies, 4 runs (4 atoms, 480 k-points): from 16 s (bands at 150 k-points) to 36 s (bands at 320 k-points) on 4 vCPUs (AMD EPYC), summing to 1.8 min.", "r²SCAN single point with band energies (4 atoms, 480 k-points, bands at 808 k-points): 11 s on 16 vCPUs (AMD EPYC).", "BoltzTraP2, band interpolation and Boltzmann transport, 3 runs (4 atoms, 2 bands): from 4 s (150 irreducible k-points) to 7 s (808 irreducible k-points) on 4 vCPUs (Intel Xeon), summing to 15 s.", "Together these used 11 vCPU-minutes."]}}